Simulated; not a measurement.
{"formula": "Gd3Si2S8At", "space_group": "C2/c", "property": "electric field gradients and quadrupole couplings", "method": {"name": "r²SCAN", "program": "dft", "known_error": "In our tests on 74 crystals, none a known magnet or with a U, 83 quadrupole couplings lay typically 10% from the measured ones, but small ones can be far off, and in four salts with nearly degenerate d orbitals Fe's Mössbauer splittings were mostly 1.6 to 3 times too large."}, "notes": ["The gradients are for atoms at rest. Vzz is the tensor's principal value of largest size. A coupling is the size of eQVzz/h, for the isotope's tabulated quadrupole moment Q (Stone, IAEA, INDC(NDS)-0833, 2021). A site's number counts its element's sites in the structure's order.", "Spin–orbit coupling is left out, which can move the gradients at and beside Gd and At. In our tests it moved some heavy elements' by next to nothing, and Bi's in Bi₂Se₃ by over half.", "The gradient at Gd1 and Gd2 is less sure than the known error says: in our tests on three metals, Gd's was 0.4 to 1.6 times the measured one.", "We haven't compared a gradient at At with measurement, so the known error doesn't cover it.", "The gradients are those of the magnetic state, whose order, uneven filling of the orbitals or slight distortion can give a site a gradient or an asymmetry that the structure's symmetry forbids. Where it makes a site's atoms differ, the largest is given. An NQR line leaves out the hyperfine field of that order, which would split it.", "The remaining notes are on the crystal's structure and ground state.", "Nearly all the compounds of At from which the hull is built are copies of like elements' compounds, so a missing competing phase is likelier than usual.", "Spin–orbit coupling, left out unless a result names it, is strong in At. In our r²SCAN tests it raised four astatides' formation energies by 0.2 eV per At atom, lowered KAtF₄'s by as much, and narrowed the astatides' gaps by up to 0.9 eV.", "The gap in r²SCAN is typically 20 to 30% too narrow, by our tests.", "With spin–orbit coupling a gap in r²SCAN is usually too narrow, so it needn't be nearer the real one than the gap without.", "r²SCAN can choose the wrong magnetic order, or give one to a crystal that really has none."], "caution": "Some of these results are doubtful; see the notes after them.", "structure": {"cell": {"a": 15.884, "b": 7.758, "c": 10.683, "beta": 98.83}, "sites": [["Gd", "4e", 0, 0.1024, 0.25], ["Gd", "8f", 0.2019, 0.3743, 0.6802], ["Si", "8f", 0.1587, 0.0386, 0.0262], ["S", "8f", 0.0689, 0.1593, 0.5354], ["S", "8f", 0.1435, 0.2479, 0.1464], ["S", "8f", 0.1486, 0.1, 0.8321], ["S", "8f", 0.2183, 0.4333, 0.4137], ["At", "4e", 0, 0.5196, 0.25]], "relaxed_in": "r²SCAN", "starting_structure": "a guess, made by putting other elements into another crystal's structure, with its cell estimated from like compounds, by learned potentials and a fit to DFT's volumes"}, "values": {"sites": {"Gd1": {"Vzz_1e21_V_per_m2": -10.8, "asymmetry": 0.48, "isotope": "155Gd", "quadrupole_coupling_size_MHz": 333, "highest_NQR_line_MHz": 173}, "Gd2": {"Vzz_1e21_V_per_m2": -7.23, "asymmetry": 0.92, "isotope": "155Gd", "quadrupole_coupling_size_MHz": 222, "highest_NQR_line_MHz": 126}, "Si": {"Vzz_1e21_V_per_m2": -1.05, "asymmetry": 0.36}, "S1": {"Vzz_1e21_V_per_m2": 8.53, "asymmetry": 0.31, "Vzz_axis": "towards a neighbouring Si", "isotope": "33S", "quadrupole_coupling_size_MHz": 14.3, "highest_NQR_line_MHz": 7.28}, "S2": {"Vzz_1e21_V_per_m2": 9.12, "asymmetry": 0.26, "Vzz_axis": "towards a neighbouring Si", "isotope": "33S", "quadrupole_coupling_size_MHz": 15.3, "highest_NQR_line_MHz": 7.74}, "S3": {"Vzz_1e21_V_per_m2": 8.12, "asymmetry": 0.22, "Vzz_axis": "towards a neighbouring Si", "isotope": "33S", "quadrupole_coupling_size_MHz": 13.6, "highest_NQR_line_MHz": 6.86}, "S4": {"Vzz_1e21_V_per_m2": 6.9, "asymmetry": 0.48, "Vzz_axis": "towards a neighbouring Si", "isotope": "33S", "quadrupole_coupling_size_MHz": 11.6, "highest_NQR_line_MHz": 6.0}, "At": {"Vzz_1e21_V_per_m2": -53.3, "asymmetry": 0.28}}}, "ground_state": {"method": "r²SCAN", "program": "dft", "energy_above_hull_meV_per_atom": 7, "magnetic_order": "antiferromagnetic", "kind_of_order_is_decided_in_this_method": false}, "notes_on_the_results": {"notes": ["By Löwdin's projections, S1's p orbital along the axis of Vzz holds 1.38 electrons, and the two across it 1.66 each on average; S2's p orbital along the axis of Vzz holds 1.38 electrons, and the two across it 1.66 each on average; S3's p orbital along the axis of Vzz holds 1.39 electrons, and the two across it 1.66 each on average. These counts move charge from anions to cations, so they compare only between sites with like neighbours, and to about 0.03 electron. In our tests such counts followed large changes of a gradient, but not always those of about 10%.", "Where the asymmetry is near 1, Vzz's sign and axis say little.", "The remaining notes are on the crystal's structure and ground state.", "The magnetic order is undecided, since the lowest states are too close to rank with confidence.", "The ground state's band edges weren't searched for again with spin–orbit coupling, so its gap with that may be too wide."]}, "run_times": {"this_property": ["r²SCAN single point with electric field gradients (28 atoms, 72 k-points, spin-polarised): 67 s on 16 vCPUs (AMD EPYC).", "r²SCAN single point (28 atoms, 72 k-points, spin-polarised): 4.8 min on 16 vCPUs (Intel Xeon).", "Together these used 94 vCPU-minutes."]}}